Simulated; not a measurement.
{"formula": "Zr2Nb", "space_group": "P4/nmm", "property": "Bader charges", "method": {"name": "r²SCAN, with Bader's analysis of the density", "program": "our DFT code", "known_error": "In our tests on over 100 crystals, our DFT code's and VASP's mean charges of an element differed by 0.01 e in the median, and by about 0.3 e at most, in perchlorates, where our DFT code's match a calculation with all the electrons."}, "notes": ["Sites are numbered by element in the order of the structure's list, and are given only where an element's atoms differ by 0.05 e or more.", "A Bader charge is not an oxidation state: in a salt it's usually smaller, and in an alloy it also counts how the atoms share the space.", "Our own script averages the atoms' charges, and gives any maximum of the density on a bond between two like atoms of a non-metal or metalloid to those atoms.", "Electrons between the atoms, as in an electride, count as an atom's unless the density has a maximum there."], "values": {"mean_charges_e": {"Zr": 0.22, "Nb": -0.43}, "charges_of_unlike_sites_e": {"Zr1": -0.02, "Zr2": 0.46}, "mean_basin_volumes_Å3": {"Zr": 21.9, "Nb": 20.7}}, "structure": {"origin_choice": 2, "cell": {"a": 3.349, "c": 11.507}, "sites": [["Zr", "2c", 0.25, 0.25, 0.0915], ["Zr", "2c", 0.25, 0.25, 0.7238], ["Nb", "2c", 0.25, 0.25, 0.4371]], "relaxed_in": "r²SCAN", "starting_structure": "a calculated one from the Alexandria database"}, "ground_state": {"method": "r²SCAN", "program": "our DFT code", "energy_above_hull_meV_per_atom": 65, "magnetic_order": "none"}, "run_times": {"this_property": ["Our DFT code, r²SCAN single point with Bader charges (6 atoms, 726 k-points): 37 s on 4 vCPUs (Intel Xeon)."]}}